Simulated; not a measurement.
{"formula": "Hf2MnCoIr2Al2", "space_group": "P-4m2", "property": "Mössbauer parameters", "of": {"nucleus": "193Ir"}, "method": {"name": "r²SCAN", "program": "dft", "known_error": "These runs use the DFT code's usual PAW data, as the ground state did."}, "notes": ["The hyperfine field rests on the calculated magnetic order, leaves out its orbital and dipolar parts, which can be as large, and isn't given as a value. It has hardly been tested at this nucleus, and may be several times off.", "Spin–orbit coupling is left out, which can move the gradients at and beside Hf and Ir. In our tests it moved some heavy elements' by next to nothing, and Bi's in Bi₂Se₃ by over half.", "The gradients are those of the magnetic state, whose order, uneven filling of the orbitals or slight distortion can give a site a gradient or an asymmetry that the structure's symmetry forbids.", "The remaining notes are on the crystal's structure and ground state.", "r²SCAN puts the magnetic metals Cr, Fe and Co too low in energy beside many of their compounds, so one that has been made can seem unstable, most of all where that element is among its competing phases.", "r²SCAN can give a metal moments that are too large, or that the real one lacks, and can choose the wrong order."], "caution": "Some of these results are doubtful; see the notes after them.", "values": {"sites": {"Ir1": {"isomer_shift_mm_per_s": 0.89, "quadrupole_splitting_mm_per_s": -0.25, "Vzz_1e21_V_per_m2": -1.63, "asymmetry": 0, "Vzz_axis": "along c", "contact_hyperfine_field_T": null}, "Ir2": {"isomer_shift_mm_per_s": 1.18, "quadrupole_splitting_mm_per_s": 0.49, "Vzz_1e21_V_per_m2": 3.18, "asymmetry": 0, "Vzz_axis": "along c", "contact_hyperfine_field_T": null}}, "mean_isomer_shift_mm_per_s": 1.03}, "structure": {"cell": {"a": 4.395, "c": 6.344}, "sites": [["Hf", "2g", 0, 0.5, 0.2568], ["Mn", "1a", 0, 0, 0], ["Co", "1c", 0.5, 0.5, 0.5], ["Ir", "1b", 0.5, 0.5, 0], ["Ir", "1d", 0, 0, 0.5], ["Al", "2g", 0, 0.5, 0.7417]], "relaxed_in": "r²SCAN", "starting_structure": "a calculated one from the Open Quantum Materials Database"}, "ground_state": {"method": "r²SCAN", "program": "dft", "energy_above_hull_meV_per_atom": 34, "magnetic_order": "ferrimagnetic"}, "notes_on_the_results": {"notes": ["The parameters are for atoms at rest. Velocities are for the γ ray of 73 keV. The splitting has the sign of eQVzz, for the ground level's tabulated quadrupole moment Q of +751 mb (Stone, IAEA, INDC(NDS)-0833, 2021). A site's number counts its element's sites in the structure's order.", "At Ir1, a coarser mesh of k-points changes the quadrupole splitting by 0.02 mm/s.", "At Ir1 the calculation gives a contact hyperfine field of +5.6 T, counted as positive along the crystal's net spin moment.", "At Ir2 the calculation gives a contact hyperfine field of −23.0 T, counted as positive along the crystal's net spin moment.", "By Löwdin's projections in the DFT code, Ir1's d orbitals hold 8.04 electrons, and dxy + dx²−y² − (dxz + dyz)/2 − dz² is +0.01, with z along the axis of Vzz; Ir2's d orbitals hold 8.02 electrons, and dxy + dx²−y² − (dxz + dyz)/2 − dz² is −0.02, with z along the axis of Vzz. These counts move charge from anions to cations, so they compare only between sites with like neighbours, and to about 0.03 electron. A positive imbalance makes Vzz more positive, but uneven p orbitals, which aren't counted, often outweigh it.", "The isomer shift is against Ir metal, from the density at the nucleus by a straight line that is fitted to the measured shifts of 7 sites. So few sites make the known error itself unsure, and five of them are complex ions, which we calculated in salts of our own choice."]}, "run_times": {"this_property": ["r²SCAN single point with electric field gradients (8 atoms, 3,042 k-points, spin-polarised): 2.6 min on 16 vCPUs (Intel Xeon).", "r²SCAN single point with electric field gradients on a coarser k-mesh as a check (8 atoms, 1,400 k-points, spin-polarised): 2.5 min on 4 vCPUs (Intel Xeon).", "r²SCAN single point (8 atoms, 720 k-points, spin-polarised): 2.4 min on 4 vCPUs (AMD EPYC).", "Together these used 60 vCPU-minutes."]}}